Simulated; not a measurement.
{"step": "SiCl3N(CH3)2* → SiCl2N(CH3)2* + Cl*", "face": "TiSi(210)", "about": "Part of a network of reactions for the thermal atomic layer deposition of TiSi on itself. The slab was cut from the crystal at rev-vdW-DF2's lattice (a = 6.520, b = 3.632, c = 4.994 Å), and is 8.2 Å thick, with its lowest 56% of atoms held and Si outermost. In rev-vdW-DF2 it had the lowest surface energy of 38 endings of 9 low-index faces that aren't polar, each in its smallest cell, at chemical potentials midway between those of the film's equilibria with its two neighbouring solids. In rev-vdW-DF2's tests of this slab with Cl, CO and an adatom, a finer k-mesh than the energies' moved an energy of adsorption by up to 0.005 eV (0.3%), a wider cell (where the site was the same) by 0.006 eV (0.4%), and more held layers by 0.03 eV (1.6%), where the percentages are of those energies' mean size.", "method": "Plane-wave PAW DFT in our DFT code. rev-vdW-DF2 made the structures and vibrations, from starts that learned potentials proposed, and r²SCAN+rVV10, optB88-vdW and RPBE are single points on those structures. optB88-vdW is close kin to rev-vdW-DF2, so their agreement shows little, and RPBE has no dispersion, so it binds large fragments too weakly. A star marks what is adsorbed. Each fragment is alone in its cell on a clean face, where a film that grows is crowded and rough. Energies are electronic, with no zero-point energy unless they say so. The slab is Ti32Si32, with its lowest 36 atoms held, in a cell of 0.97 nm² by 27.5 Å, with a dipole correction. Its k-mesh is 2×2 shifted for structures and 3×3 shifted for energies, which are extrapolated from a Gaussian smearing of 0.2 eV. Each energy had a search for lower electronic states. rev-vdW-DF2's also tested for a magnet, and the other methods have spin only where it found one. Wavenumbers are with the slab held still, so by the reduced mass the stretch of a bond to one of its atoms is too low, by up to about half where that atom is much the lighter. Reactants and products are each at their lowest found, and apart, from runs that aren't among those timed here. For a metal complex that any cycle doses, a whole silane, H2, O2, O3 and N2O, that is only among the forms in which it lands from the gas. Free molecules and solids were relaxed in rev-vdW-DF2 too, in cells and meshes of their own, and each method has one cutoff for them and the slab. Atoms count as bonded within 1.22 times the sum of their covalent radii plus 0.1 Å, and hollows of different stacking aren't told apart.", "search": "The learned potential PET-MAD began 18 scans and 40 guesses with the bonds half made, and refined the lowest, which it also tried at 24 other places. Another learned potential climbed from 32 copies of the lowest tops. DFT tried 3 of the lowest paths, and a lower one may exist. Moves between sites and conformers are taken to be faster than the step. One calculator jumped between all these structures, which is the likely cause of any warning on its trajectory's energy.", "known_errors": ["Against 15 barriers of small molecules on Ru, Rh, Ir and NiAl, derived from measurements (three are those of functionals that match molecular beams, one of them RPBE), the mean absolute error was 0.41 eV (46% of the mean size) in rev-vdW-DF2, 0.50 (55%) in r²SCAN+rVV10, 0.35 (39%) in optB88-vdW and 0.16 (18%) in RPBE. On average rev-vdW-DF2 put the 7 from the gas 0.56 eV (77%) too low, the 5 splittings on the surface 0.29 eV (31%) too low and the 3 recombinations 0.28 eV (22%) too high. In rev-vdW-DF2, 29 differences between them of over 0.2 eV (0.87 on average) were 58% off, and 86% had the right sign. So rev-vdW-DF2 missed our pass mark (0.2 eV and 25%, with differences under 50% off and 85% right in sign). RPBE met it. Trends between faces are barely tested. No measured case had a halogen, a precursor or a large ligand, or was on Mo or a silicide.", "A random 162 steps were searched again on PET-MAD alone, about three times as hard and from another seed. In rev-vdW-DF2 its top was over 0.1 eV lower (about 14% of a typical barrier) in 24, and that much higher in 11. Only 10 of the lower ones were converged saddles that lead to the products, and those were at most 0.5 eV lower.", "As a test of the program alone, VASP made r²SCAN+rVV10 single points on the same structures for 1099 steps of smaller fragments without spin. Its barriers differed from our DFT code's by a mean 0.004 eV (0.6% of their mean size), and by at most 0.03."], "outcome": "The top is a saddle that was converged on DFT's forces, with a negative curvature along its mode. DFT relaxations from its two sides gave the structures before and after it. Those could stop at 0.05 eV/Å, so either may be a shelf and no true minimum.", "top_above_the_reactants_eV": {"rev-vdW-DF2": 0.27, "r²SCAN+rVV10": 0.35, "optB88-vdW": 0.32, "RPBE": 0.64, "range": "0.37 eV, 94% of their mean size (0.08 eV without RPBE)"}, "top_above_the_free_molecule_eV": {"rev-vdW-DF2": -0.6, "r²SCAN+rVV10": -0.56, "optB88-vdW": -0.68, "RPBE": 0.92, "range": "1.60 eV, 232% of their mean size (0.12 eV without RPBE)", "signs": "differ, but only by RPBE's"}, "reaction_energy_eV": {"rev-vdW-DF2": -1.51, "r²SCAN+rVV10": -1.35, "optB88-vdW": -1.47, "RPBE": -1.0, "range": "0.51 eV, 38% of their mean size (0.16 eV without RPBE)", "signs": "agree"}, "rates": {"about": "By transition-state theory, at kT/h over the highest in free energy of the top and the two sides, with no tunnelling, diffusion or count of equivalent paths. Where two fragments meet, a constant is per site, and is to be multiplied by both coverages. The adsorbate's atoms vibrate harmonically on a rigid slab, with imaginary modes and those under 50 cm⁻¹ raised to that, which understates the entropy of what is loosely bound.", "°C": [200, 300, 400], "forward": {"rev-vdW-DF2_zero_point_change_to_the_top_eV": 0.01, "rev-vdW-DF2_prefactor_over_the_top_at_300_°C_per_s": "1.6e+11", "log10_rate_constant_per_s": {"rev-vdW-DF2": [8.1, 8.7, 9.0], "r²SCAN+rVV10": [7.4, 8.0, 8.5], "optB88-vdW": [7.6, 8.3, 8.7], "RPBE": [4.2, 5.4, 6.3], "range": [3.9, 3.3, 2.7], "range_without_RPBE": [0.7, 0.7, 0.5]}}, "backward": {"rev-vdW-DF2_zero_point_change_to_the_top_eV": 0.02, "rev-vdW-DF2_prefactor_over_the_top_at_300_°C_per_s": "1.3e+12", "log10_rate_constant_per_s": {"rev-vdW-DF2": [-7.1, -3.7, -1.4], "r²SCAN+rVV10": [-6.1, -3.0, -0.7], "optB88-vdW": [-7.2, -3.8, -1.5], "RPBE": [-5.5, -2.5, -0.3], "range": [1.7, 1.3, 1.2], "range_without_RPBE": [1.1, 0.8, 0.8]}}, "from_the_gas": {"about": "Of an ideal gas that is trapped at every collision, and then either leaves or takes this step, on 15 sites a nm².", "collisions_per_site_and_s_at_10_Pa": [6000.0, 5500.0, 5100.0], "log10_chance_per_collision": {"rev-vdW-DF2": [-0.6, -1.5, -2.1], "r²SCAN+rVV10": [-1.1, -1.9, -2.5], "optB88-vdW": [-0.2, -0.9, -1.6], "RPBE": [-16.7, -14.9, -13.5], "range": [16.5, 14.0, 11.9], "range_without_RPBE": [0.9, 1.0, 0.9]}}}, "in_rev-vdW-DF2": {"apart": {"SiCl3N(CH3)2*": "Cl to 1 Ti", "SiCl2N(CH3)2*": "N to 1 Ti; Si to 2 Ti; Cl to 1 Ti", "Cl*": "Cl to 1 Ti"}, "along_the_path": {"before": {"eV_against_the_top_on_the_structures_mesh": -0.15, "parting_Si10–Cl11_Å": 2.04, "bonded": "N to 1 Ti"}, "top": {"eV_against_the_top_on_the_structures_mesh": 0.0, "parting_Si10–Cl11_Å": 2.11, "bonded": "N to 1 Ti; Si to 1 Si; Cl to 1 Ti"}, "after": {"eV_against_the_top_on_the_structures_mesh": -1.25, "parting_Si10–Cl11_Å": 3.97, "bonded": "N to 1 Ti; Si to 1 Si and 1 Ti; Cl to 1 Ti (×2)"}}, "at_the_top": {"bonds_to_the_slab_Å": {"N5–Ti(s)": [2.33], "Si10–Si(s)": [2.85], "Cl12–Ti(s)": [2.79]}, "own_bonds_Å": {"C1–N5": 1.5, "N5–C6": 1.5, "N5–Si10": 1.81, "Si10–Cl11": 2.11, "Si10–Cl12": 2.12, "Si10–Cl13": 2.12}, "bader_charge_e": -0.31, "bader_charges_e": {"C1": 0.26, "N5": -1.42, "C6": 0.26, "Si10": 2.62, "Cl11": -0.72, "Cl12": -0.76, "Cl13": -0.73}, "work_function_eV": {"clean": 4.59, "with_it": 4.54}, "d_band_centre_of_the_bonded_atoms_when_clean_eV": 1.05, "largest_move_of_a_slab_atom_Å": 0.24, "wavenumbers_cm-1": "56i 34 48 62 87 96 133 154 196 203 220 228 272 284 302 310 400 417 477 525 632 863 986 1071 1081 1135 1201 1381 1406 1420 1430 1437 1446 2921 2932 2991 3002 3022 3030", "structure_Å": "C1 0.00 0.00 2.68; H2 -0.01 -0.05 3.78; H3 -0.26 1.02 2.35; H4 -0.74 -0.70 2.27; N5 1.34 -0.39 2.15; C6 1.70 -1.73 2.73; H7 0.91 -2.44 2.46; H8 1.78 -1.66 3.82; H9 2.65 -2.09 2.30; Si10 2.62 0.80 2.59; Cl11 4.58 0.10 2.90; Cl12 2.09 2.77 2.02; Cl13 2.23 1.11 4.65; Ti(s) 1.31 -0.39 -0.19; Si(s) 3.62 0.63 -0.07; Ti(s) 1.93 2.74 -0.77"}}, "notes": ["SiCl3N(CH3)2* is taken as it lands from the gas, with no full bond from its Si to the slab. A form with one may be much lower, and may be the one in which it lands on another face.", "In RPBE the reactant lies above the free molecule at this structure, so that method's rates here mean little."], "run_times": ["a search for a fragment's poses with the learned potential PET-MAD (77 atoms): 629 s on 16 vCPUs (AMD EPYC).", "a search for a step's saddles with the learned potential PET-MAD (77 atoms): 853 s on 16 vCPUs (Intel Xeon).", "rev-vdW-DF2 search for a saddle and its ends in our DFT code, with the learned potential PET-MAD choosing the steps, 2 runs (77 atoms): 802 to 908 s each on 16 vCPUs (Intel Xeon).", "rev-vdW-DF2 relaxation of a slab in our DFT code (64 atoms): 52 s on 16 vCPUs (Intel Xeon).", "rev-vdW-DF2 single point on a slab in our DFT code, with a search for lower electronic states, 3 runs (64 to 77 atoms): 33 to 312 s each on 16 vCPUs (AMD EPYC, Intel Xeon).", "r²SCAN+rVV10 single point on a slab in our DFT code, with a search for lower electronic states, 2 runs (64 to 77 atoms): 89 to 257 s each on 16 vCPUs (AMD EPYC, Intel Xeon).", "optB88-vdW single point on a slab in our DFT code, with a search for lower electronic states, 2 runs (64 to 77 atoms): 43 to 81 s each on 16 vCPUs (Intel Xeon).", "RPBE single point on a slab in our DFT code, with a search for lower electronic states, 2 runs (64 to 77 atoms): 33 to 43 s each on 16 vCPUs (AMD EPYC, Intel Xeon).", "searches for saddles and their ends with a learned potential, and not DFT (77 atoms): 23 s on one shared H100.", "rev-vdW-DF2 force constants of an adsorbate by finite differences in our DFT code, 3 runs (77 atoms): 379 to 926 s each on 16 vCPUs (Intel Xeon)."]}